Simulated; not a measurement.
{"formula": "RbTaO3", "space_group": "C2/m", "property": "point defect", "of": {"defect": "Ti on Ta's site", "site": ["Ta", "4h", 0, 0.1894, 0.5]}, "method": {"name": "r²SCAN supercell at one k-point, searched from several starting structures in PBEsol, corrected for its size, and set against HSE06's band edges", "program": "VASP 6.6.1, with our DFT code for the band edges and the permittivity, and pydefect 0.10.1 for the correction", "known_error": "Twenty-four acceptors' levels were 0.26 eV from measured ones on average, and mostly too deep, and localised holes were up to 0.8 eV too deep; formation energies were 0.5 eV off for Schottky and Frenkel pairs, nearly all in halides, and a like calculation of neutral oxygen vacancies was 0.8 eV off."}, "notes": ["Where Ti has a partly filled d or f shell, its levels are less sure, since r²SCAN misplaces such a shell.", "The remaining notes are on the crystal's structure and ground state.", "In a wide-gap oxide of Ti, V, Nb, Ta, Mo or W, the gap in r²SCAN is typically 0 to 15% below the measured edge of absorption, by our tests."], "caution": "Some of these results are doubtful; see the notes after them.", "values": {"host_band_gap_eV": 5.13, "stable_charges": null, "transition_levels": [{"charges": "+2/+1", "above_valence_band_eV": null, "below_conduction_band_eV": null}, {"charges": "+1/0", "above_valence_band_eV": null, "below_conduction_band_eV": null}, {"charges": "0/-1", "above_valence_band_eV": 1.29, "below_conduction_band_eV": 3.84, "kind": "hole localised at the defect"}, {"charges": "-1/-2", "above_valence_band_eV": 4.78, "below_conduction_band_eV": 0.35}], "formation_energy_with_fermi_level_at_valence_band_top_eV": {"+2": -0.03, "+1": null, "0": 1.51, "-1": 2.8, "-2": 7.58}, "formation_energy_with_fermi_level_in_mid_gap_eV": 0.23, "growth_for_these_energies": {"favours_the_defect": "most", "chemical_potentials_from_elements_at_0_K_eV": {"Ti": -8.04, "Ta": -8.69}, "in_equilibrium_with": ["O₂ gas at 1000 K and 1 bar", "solid Rb₂Ti₂O₅ (structure by analogy)"]}, "unpaired_electrons": {"+2": 1, "+1": 0, "0": 1, "-1": 0, "-2": 1}, "capture_of_a_carrier": {"charge_before": 0, "captures": "electron", "zero_phonon_line_eV": 3.84, "relaxation_energy_eV": 1.5, "mean_phonon_energy_meV": 60, "huang_rhys_factor": 25.0, "classical_barrier_to_nonradiative_capture_eV": 0.91, "emission_peak_if_radiative_eV": 2.34, "emission_width_at_300_K_eV": 0.78}}, "structure": {"cell": {"a": 9.614, "b": 8.52, "c": 8.169, "beta": 95.06}, "sites": [["Rb", "4g", 0, 0.234, 0], ["Rb", "4i", 0.3382, 0, 0.2608], ["Ta", "4h", 0, 0.1894, 0.5], ["Ta", "4i", 0.2604, 0, 0.6959], ["O", "4i", 0.1227, 0, 0.448], ["O", "4i", 0.3315, 0, 0.909], ["O", "8j", 0.1135, 0.34, 0.3977], ["O", "8j", 0.1197, 0.1672, 0.7111]], "relaxed_in": "r²SCAN", "starting_structure": "a measured one from the Crystallography Open Database"}, "ground_state": {"method": "r²SCAN", "program": "our DFT code", "energy_above_hull_meV_per_atom": 0, "magnetic_order": "none"}, "notes_on_the_results": {"notes": ["Charges from +3 to −2 were calculated, in a supercell of 60 atoms whose images lie 9.6 Å apart. There, at one mean-value k-point, away from Γ, VASP relaxed 18 defect structures with PBEsol, and then, with r²SCAN, the best at each charge that the defect held. A relaxation stops, often at its first step in the second functional, once it is predicted to gain under 4 meV more in the first or 8 meV in the second, and that gain is counted. One that runs out of steps may have up to 50 meV left. The size correction (after Kumagai and Oba) uses a static permittivity of 8 to 22 by axis. Of two sites it is on the one that is lowest at a charge of −1, by 0.01 eV in PBEsol. Its other charges were started only there, and on another site its levels may differ.", "Aligned by the mean electrostatic potential, HSE06's valence-band top lies 0.73 eV below r²SCAN's, and its conduction-band bottom 0.31 eV above r²SCAN's, whose gap is 4.10 eV with the supercell's settings. These values leave out spin–orbit coupling, which narrows the ground state's gap by 0.03 eV. Unless it is said below, a deep level stays put while those edges move, so its depth changes by that edge's shift.", "The charges' crossing (+2/−1) lies 0.94 eV above the valence-band top. At the level (0/−1) the hole is localised on a pair of O that were 2.56 Å apart. Its energy is taken from the orbital that it empties, in the distorted cell with that orbital filled, since r²SCAN would spread it out, and moves with the valence-band top from r²SCAN to HSE06.", "At a charge of −1, it has 6 O at 1.90 to 2.07 Å, where Ta had 6 O at 1.92 to 2.06 Å. At a charge of −2, with one unpaired electron and 62% of the atoms' spin on one Ti, it has 6 O at 1.97 to 2.13 Å, where Ta had 6 O at 1.92 to 2.06 Å. At a charge of +2, with one unpaired electron and 87% of the atoms' spin on two O, it has 5 O at 1.82 to 2.08 Å, where Ta had 6 O at 1.92 to 2.06 Å (of which 1 O is now 2.22 Å away), and lies 0.4 Å off the site, and one O atom has moved 1.7 Å off its site, and two O have formed a bond of 1.35 Å. At a charge of 0 the defect has the localised hole. It is shared by two O, which close from 2.56 to 2.25 Å and hold 44% and 36% of its orbital.", "At a charge of 0 the defect can capture an electron from the conduction-band bottom, which frees 3.84 eV. The atoms then move, by 3.6 amu^½ Å in mass-weighted distance, and give 1.50 eV to phonons, so the emission peaks at 2.34 eV. Of that relaxation, 0.42 eV is the correction for the cell's size, mostly for the ions' polarisation beyond it. The motion and its forces are only those within the cell. By the forces that set off that motion, the phonons' mean energy is 60 meV, and so the Huang–Rhys factor is 25. That makes the band 0.71 eV wide at half its height in the cold, and 0.78 eV at 300 K. The two states' parabolas cross 0.91 eV up, which is the classical barrier to capture without light. Any error in HSE06's gap passes into these energies. Stiff modes rule the phonons' mean energy, so the Huang–Rhys factor is a lower bound. This isn't the light of a transition within Ti's own d or f shells, which wasn't calculated. The electron is taken from its band's edge, though by this method it first traps itself in this crystal, by 0.36 eV, which would lower the zero-phonon line by as much. In our tests in GaN, this method's emission peaks were 0.15 to 0.9 eV too low.", "The closed shell at a charge of +1 came out unstable beside a stable open one, from whose structure it wasn't started. So a lower form or spin of it may have been missed, and its energy and levels aren't settled. By this method a hole also traps itself in the perfect crystal, by 0.85 eV, so no more than the rest of its depth binds it to the defect.", "These numbers aren't settled, and are only for information. The charges that came out stable are +2, 0, −1 and −2. With the Fermi level at the valence-band top, the formation energy came out at 1.15 eV at a charge of +1. Counted from the valence-band top, the runs put the level (+2/0) at 0.77 eV.", "O₂ is taken as no richer than at 1000 K and 1 bar, and all else is at 0 K. With the Fermi level less than 0.02 eV above the valence-band top, or less than 2.33 eV below the conduction-band bottom, its energy is below zero, so it would form until it had pushed the Fermi level back.", "By this method, the last electron at a charge of −2 is bound hardly more deeply, if at all, than one that traps itself in the perfect crystal, which gains 0.36 eV with its self-interaction avoided. So it may belong or pass to the host, and that charge may not be stable. Its structure at a charge of +1 isn't described here, and may differ by bonds that are broken or made. Only the nearest neighbours are listed, so longer bonds may be left out. In such a compound of Ta, HSE06's gap may be too wide as well as too narrow, and the levels' depths err with it. The edges' error also passes into the formation energies of charged states, and of those with a shallow or localised carrier."]}, "run_times": {"this_property": ["Our DFT code, r²SCAN single point (20 atoms, 32 k-points): 14 s on 4 vCPUs (Intel Xeon 6975P-C).", "Our DFT code, HSE06 single point with band energies (20 atoms, 18 k-points, bands at 4 k-points): 80 s on 16 vCPUs (AMD EPYC).", "Our DFT code, r²SCAN single point with band energies (20 atoms, 75 k-points, bands at 4 k-points): 17 s on 4 vCPUs (Intel Xeon Platinum 8488C).", "Our DFT code, r²SCAN DFPT Γ-point phonons, permittivity and Born charges with their ground state (20 atoms, 32 k-points, further k-points of its own for the field's response): 31 s on 16 vCPUs (AMD EPYC).", "pydefect, finite-size charge corrections, 28 runs: 2 to 3 s each on 4 vCPUs (AMD EPYC), summing to 68 s.", "Its runs, timed or not, include those on the perfect crystal, and any on an element, but not those behind its hull of competing phases."]}}